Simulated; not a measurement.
{"formula": "Fe2Pt8Ga", "space_group": "C2/m", "property": "magnetic ground state among collinear orders", "method": {"name": "r²SCAN", "program": "dft", "known_error": "On metals of V to Ni other than oxides and halides in our tests, it told rightly whether a magnet has a net moment or is an antiferromagnet in 82 of 96, made strong magnets' net moments 14% too large on average, and gave moments to 13 of 22 that have no magnetic order. Its competing phases and elements may have used any of our builds. Put on one zero, their energies agreed within 0.13 meV per atom in nine of ten, but about one magnetic run in fifty ended in another state."}, "notes": ["The moments are spins alone, and a site's is that within a sphere whose radius is about 0.4 of its atom's shortest bond.", "A label such as Pt1 counts that element's sites, in the structure's order.", "The values with spin–orbit coupling rest on a further run, with no atom moved and the spins started along c. All the others leave it out.", "Moments that are too large can reverse the polarisation's sign, as they do in iron.", "r²SCAN puts the magnetic metals Cr, Fe and Co too low in energy beside many of their compounds, so one that has been made can seem unstable, most of all where that element is among its competing phases.", "In our tests r²SCAN made most magnetic metals' net moments too large, a few by over half. A weak moment can be several times too large, and even a large one may not be real."], "caution": "Some of these results are doubtful; see the notes after them.", "values": {"magnetic_order": "ferromagnetic", "kind_of_order_is_decided_in_this_method": true, "net_moment_μB_per_formula_unit": 8.66, "magnetisation_T": 0.62, "site_moments_μB": {"Fe": 3.44, "Pt1": 0.29, "Pt2": 0.27, "Pt3": 0.3, "Pt4": 0.19}, "spin_polarisation_at_fermi_level_percent": -33, "with_spin_orbit": {"sizes_of_spin_moments_μB": {"Fe": 3.42, "Pt": {"from": 0.16, "to": 0.27}}, "net_spin_moment_μB_per_formula_unit": 8.37}, "without_it_on_the_same_k_points": {"sizes_of_spin_moments_μB": {"Fe": 3.44, "Pt": {"from": 0.18, "to": 0.29}}, "net_spin_moment_μB_per_formula_unit": 8.6}, "list_of_orders": [{"order": "parallel spins", "energy_meV_per_magnetic_atom": 0}, {"order": "spins opposed in none of the Fe–Fe pairs at 2.91 Å, none at 4.63 Å and half at 5.97 Å", "energy_meV_per_magnetic_atom": 11.3}, {"order": "spins opposed in none of the Fe–Fe pairs at 2.91 Å, none at 4.63 Å and all at 5.97 Å", "energy_meV_per_magnetic_atom": 23}, {"order": "spins opposed in none of the Fe–Fe pairs at 2.91 Å, all at 4.63 Å and none at 5.97 Å", "energy_meV_per_magnetic_atom": 40}, {"order": "spins opposed in all of the Fe–Fe pairs at 2.91 Å, none at 4.63 Å and none at 5.97 Å", "energy_meV_per_magnetic_atom": 71}]}, "structure": {"cell": {"a": 13.838, "b": 3.969, "c": 6.134, "beta": 105.09}, "sites": [["Fe", "4i", 0.2764, 0, 0.352], ["Pt", "4i", 0.0978, 0, 0.4596], ["Pt", "4i", 0.1787, 0, 0.923], ["Pt", "4i", 0.3524, 0, 0.7922], ["Pt", "4i", 0.455, 0, 0.2676], ["Ga", "2a", 0, 0, 0]], "relaxed_in": "r²SCAN", "starting_structure": "a calculated one from the Alexandria database"}, "ground_state": {"method": "r²SCAN", "program": "dft", "energy_above_hull_meV_per_atom": 70}, "notes_on_the_results": {"notes": ["By their coarse meshes of k-points, the list's energies can be several meV off.", "The polarisation is averaged over about 0.1 eV, and is negative since it favours the minority spin.", "This is the lowest state found from 15 collinear starts. The list's distances and energies, per Fe, are from rougher runs with fewer k-points, on the structure relaxed from parallel spins. With the two compared states relaxed and with the full k-points, the best other state of short period (spins opposed in none of the pairs at 2.91 Å, none at 4.63 Å and all at 5.97 Å) lies 23 meV per Fe higher. An order that turns over less often, as with two layers up and two down, or unevenly, as with one spin in four, lies closer to parallel spins, at +10.5 meV per Fe with the full k-points, but isn't counted as the best other state. The list leaves out further states, from +57 up."]}}